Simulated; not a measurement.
{"formula": "K2AgAl3F12", "space_group": "R-3m", "property": "effective masses", "method": {"name": "r²SCAN without spin–orbit coupling or phonons, as the bare bands' conductivity masses, averaged over each edge's carriers at 300 K", "program": "The DFT code and BoltzTraP2 26.3.1", "known_error": "We have no test on bands as narrow as its holes', whose masses depend strongly on the functional, and whose real carriers often hop as small polarons, while in our tests the electrons' masses of 12 semiconductors were 8% off HSE06's."}, "notes": ["A carrier's mass is the harmonic mean over directions.", "The distance to the next band is the least at one k-point, among the states within 0.1 eV of the edge.", "A density-of-states mass gives the effective density of states at 300 K, and can lie under the conductivity mass where a band isn't parabolic.", "Spin–orbit coupling splits a degenerate valence top, and can make the holes' density-of-states mass lighter.", "Values are capped at 50 mₑ. A heavier mass is only rough, and the interpolation's noise can make it far too light.", "Coordinates of k are in the reciprocal axes of the conventional cell.", "The remaining notes are on the crystal's structure and ground state.", "r²SCAN puts Cu's and Ag's filled d levels too high, so such a compound's gap is typically 1 to 2 eV too narrow, and can close."], "values": {"electron_mass_mₑ": 0.66, "electron_density_of_states_mass_mₑ": 0.65, "effective_density_of_conduction_states_at_300_K_per_cm3": 1.3e+19, "conduction_bottom_at": "Γ", "distance_to_the_next_conduction_band_eV": 2.98, "hole_mass_mₑ": "over 50", "hole_masses_by_direction_mₑ": {"in the ab plane": 38, "along c": "over 50"}, "hole_density_of_states_mass_mₑ": 35, "effective_density_of_valence_states_at_300_K_per_cm3": 5.3e+21, "valence_top_at": "zone-boundary point k = (0, 0, 1.5)", "distance_to_the_next_valence_band_eV": 0.0}, "structure": {"cell": {"a": 6.997, "c": 17.165}, "sites": [["K", "6c", 0, 0, 0.3771], ["Ag", "3a", 0, 0, 0], ["Al", "9d", 0.5, 0, 0.5], ["F", "18h", 0.1261, 0.8739, 0.1574], ["F", "18h", 0.1508, 0.8492, 0.7316]], "relaxed_in": "r²SCAN", "starting_structure": "a calculated one from the Alexandria database"}, "ground_state": {"method": "r²SCAN", "program": "dft", "energy_above_hull_meV_per_atom": 11, "magnetic_order": "none"}, "notes_on_the_results": {"notes": ["Holes, whose edge lies at the zone-boundary point k = (0, 0, 1.5): 38.1 mₑ in the ab plane and 140 along c, with a harmonic mean of 50. Their density-of-states mass, with all bands and valleys, is 35.3 mₑ. Two bands meet at the edge, to within 5 meV."]}, "run_times": {"this_property": ["r²SCAN single point with band energies (18 atoms, 50 k-points, bands at 32 k-points): 16 s on 4 vCPUs (Intel Xeon).", "r²SCAN single point with band energies, 4 runs (18 atoms, 50 k-points): from 9 s (bands at 64 k-points) to 32 s (bands at 320 k-points) on 16 vCPUs (Intel Xeon), summing to 70 s.", "BoltzTraP2, band interpolation and Boltzmann transport (18 atoms, 3 bands, 149 irreducible k-points): 3 s on 4 vCPUs (AMD EPYC).", "Together these used 20 vCPU-minutes."]}}